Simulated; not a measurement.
{"formula": "Ag2PdCl6", "space_group": "Pnnm", "property": "spin–orbit splittings at the band edges", "method": {"name": "r²SCAN with spin–orbit coupling", "program": "dft", "known_error": "In our tests on 11 semiconductors with no atom heavier than tellurium, r²SCAN's split-off energies were typically 5% under the measured ones (in Carrier and Wei, arXiv:cond-mat/0403409), while its gaps are usually too narrow, and its spin splittings have had only one test against measurement (Sakano et al., arXiv:1205.3005)."}, "notes": ["The bands, and so the gap, were made self-consistent with spin–orbit coupling, with no atom moved.", "The crystal has an inversion, which with time reversal keeps every level twofold, so no band's spins are split.", "Coordinates of k are in the reciprocal axes of the conventional cell.", "The remaining notes are on the crystal's structure and ground state.", "r²SCAN puts Cu's and Ag's filled d levels too high, so such a compound's gap is typically 1 to 2 eV too narrow, and can close."], "values": {"r²SCAN_gap_without_the_coupling_eV": 0.65, "r²SCAN_gap_with_the_coupling_eV": 0.64, "valence_top_at": "near k = (0.25, 0, 0)", "conduction_bottom_at": "zone-boundary point k = (0.5, 0, 0.5)", "valence_spin_splitting_meV": 0, "valence_spin_splitting_coefficient_α_eV_Å": 0, "conduction_spin_splitting_meV": 0, "conduction_spin_splitting_coefficient_α_eV_Å": 0}, "structure": {"cell": {"a": 6.094, "b": 6.604, "c": 10.859}, "sites": [["Ag", "4e", 0, 0, 0.1851], ["Pd", "2c", 0, 0.5, 0], ["Cl", "4g", 0.2137, 0.2062, 0], ["Cl", "8h", 0.224, 0.6464, 0.1538]], "relaxed_in": "r²SCAN", "starting_structure": "a calculated one from the Open Quantum Materials Database"}, "ground_state": {"method": "r²SCAN", "program": "dft", "energy_above_hull_meV_per_atom": 0, "magnetic_order": "none"}, "notes_on_the_results": {"notes": ["Without the coupling, neither edge is a threefold level that lies clear of the other bands, so no split-off energy is given."]}, "run_times": {"this_property": ["r²SCAN+SOC single point with band energies (18 atoms, 36 k-points, with a search for the band edges over many further k-points): 26 s on 16 vCPUs (Intel Xeon)."]}}